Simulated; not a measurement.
{"formula": "Ti3VGa2", "space_group": "Cmmm", "property": "magnetic moments under pressure", "method": {"name": "r²SCAN, from cells of slightly less and more volume with the shape and atoms relaxed, at 0 K", "program": "dft", "known_error": "In our tests of r²SCAN on three strongly magnetic metals, the net moment's fall with pressure was within 12% of the measured one in two of them, but three times too small in YFe₂, and in 29 crystals whose d ln m/d ln V was 1 or more, another meta-GGA found no magnetic order in half, and typically differed by a factor of two in the rest."}, "notes": ["The remaining notes are on the crystal's structure and ground state.", "r²SCAN can give a metal moments that are too large, or that the real one lacks, and can choose the wrong order."], "values": {"log_moment_slope_with_log_volume": 4.1, "hydrostatic_bulk_modulus_GPa": 117}, "structure": {"cell": {"a": 4.175, "b": 12.844, "c": 3.493}, "sites": [["Ti", "2a", 0, 0, 0], ["Ti", "4i", 0, 0.3303, 0], ["V", "2c", 0.5, 0, 0.5], ["Ga", "4j", 0, 0.1561, 0.5]], "relaxed_in": "r²SCAN", "starting_structure": "a calculated one from the Alexandria database"}, "ground_state": {"method": "r²SCAN", "program": "dft", "energy_above_hull_meV_per_atom": 36, "magnetic_order": "ferromagnetic"}, "notes_on_the_results": {"notes": ["With 2% less and more volume (steps of 0.02 in ln V), and the shape and atoms relaxed, in the same magnetic order, the pressure changes by +2.46 and −2.21 GPa, which is a bulk modulus of 117 GPa. Each 1% of volume changes a by 0.25%, b by 0.31% and c by 0.44%.", "The integral of the spin density's size, which is 0.54 μB per atom, changes by −7.86% when squeezed and by +8.56% when stretched, so d ln m/d ln V is 4.10. The net moment changes by +0.048 and −0.064 μB per formula unit.", "The remaining notes are on the crystal's structure and ground state.", "The crystal lies 36 meV per atom above another structure of this formula, one built by analogy with a form of Ti₃NbAl₂, in space group P-3m1."]}, "run_times": {"this_property": ["r²SCAN relaxation in a fixed cell, 8 runs (6 atoms, 972 k-points, spin-polarised): from 11 s (1 step) to 49 s (4 steps) on 16 vCPUs, summing to 4.4 min."]}}